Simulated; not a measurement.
{"formula": "Y5GeP4", "space_group": "I4/m", "property": "plasma frequency and Fermi velocity", "method": {"name": "r²SCAN", "program": "The DFT code and BoltzTraP2 26.3.1", "known_error": "In our tests on 28 metals, its plasma frequencies missed the measured ones by 13% in the median and were mostly too high, most of all in the magnets Fe and FeSn, at 1.7 and 2.6 times the measured."}, "notes": ["BoltzTraP2 interpolated the bands from 352 irreducible k-points. The sums over the Fermi surface are at 300 K, without spin–orbit coupling. The plasma frequency is Drude's, unscreened. All electrons are taken to have one mean free path λ, which isn't calculated. Correlations that make electrons heavier are left out."], "values": {"plasma_frequency_eV": 2.87, "rms_fermi_velocity_1e5_m_per_s": 4.41, "resistivity_times_mean_free_path_1e-16_ohm_m2": 29.0, "lowest_plasma_frequency_eV": 2.54, "highest_plasma_frequency_eV": 3.42, "resistivity_times_mean_free_path_along_best_axis_1e-16_ohm_m2": 19.8, "resistivity_times_mean_free_path_along_worst_axis_1e-16_ohm_m2": 37.9}, "structure": {"cell": {"a": 9.048, "c": 5.704}, "sites": [["Y", "2a", 0, 0, 0], ["Y", "8h", 0.1938, 0.3968, 0], ["Ge", "2b", 0, 0, 0.5], ["P", "8h", 0.1005, 0.6999, 0]], "relaxed_in": "r²SCAN", "starting_structure": "a calculated one from the Alexandria database"}, "ground_state": {"method": "r²SCAN", "program": "dft", "energy_above_hull_meV_per_atom": 66, "magnetic_order": "none"}, "notes_on_the_results": {"notes": ["The plasma frequency is 2.54 eV in the ab plane and 3.42 along c, with a root mean square of 2.87. On their own k-mesh, these sums have 0.38 states per eV and atom at the Fermi level.", "The resistivity times λ is 37.9 × 10⁻¹⁶ Ω m² in the ab plane and 19.8 along c, with a harmonic mean of 29.0."]}, "run_times": {"this_property": ["r²SCAN single point with band energies (10 atoms, 180 k-points, bands at 50 k-points): 13 s on 4 vCPUs (AMD EPYC).", "r²SCAN single point with band energies, 4 runs (10 atoms, 180 k-points): from 9 s (bands at 125 k-points) to 17 s (bands at 320 k-points) on 16 vCPUs (AMD EPYC), summing to 54 s.", "BoltzTraP2, band interpolation and Boltzmann transport, 3 runs (10 atoms, 4 bands): from 3 s (50 irreducible k-points) to 3 s (352 irreducible k-points) on 4 vCPUs (Intel Xeon), summing to 9 s.", "Together these used 16 vCPU-minutes."]}}